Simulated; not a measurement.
{"formula": "In7AlAs8", "space_group": "F-43m", "property": "point defect", "of": {"defect": "Al vacancy"}, "method": {"name": "r²SCAN+rVV10 supercell at one k-point, searched from several starting structures in PBEsol, corrected for its size, and set against HSE06's band edges", "program": "VASP 6.6.1, with our DFT code for the band edges and the permittivity, and pydefect 0.10.1 for the correction", "known_error": "This sort of defect wasn't checked systematically, but donors' levels deeper than 0.1 eV were 0.4 eV from measured ones on average, and anion vacancies' 0.6 eV; formation energies were 0.5 eV off for Schottky and Frenkel pairs, nearly all in halides, and a like calculation of neutral oxygen vacancies was 0.8 eV off."}, "notes": ["Charges from +1 to −3 were calculated, in a supercell of 64 atoms whose images lie 12.1 Å apart. There, at one mean-value k-point, away from Γ, VASP relaxed 16 defect structures with PBEsol, and then, with r²SCAN+rVV10, the best at each charge that the defect held. A relaxation stops, often at its first step in the second functional, once it is predicted to gain under 4 meV more in the first or 8 meV in the second, and that gain is counted. One that runs out of steps may have up to 50 meV left. The size correction (after Kumagai and Oba) uses a static permittivity of 13.7, from our DFT code's perturbation theory with r²SCAN. That functional gives this crystal a direct gap of only 0.43 eV, so the permittivity is a rough one, from a coarse k-mesh that avoids the points of high symmetry.", "At a charge of −1 or above, the vacancy's holes can bond the anions around it in many ways. So further starting structures brought those anions together, or moved one towards the empty site. The most promising new structures, if any, were also relaxed in r²SCAN+rVV10, and count where it finds them clearly lower. A still lower one isn't ruled out."], "caution": "Some of these results are doubtful; see the notes after them.", "values": {"host_band_gap_eV": 0.69, "stable_charges": [1, -3], "further_charges_may_be_stable": true, "transition_levels": [{"charges": "+1/-3", "above_valence_band_eV": 0.52, "below_conduction_band_eV": 0.18}], "formation_energy_with_fermi_level_at_valence_band_top_eV": {"+1": 2.16, "0": 2.78, "-1": 3.51, "-3": 4.23}, "formation_energy_with_fermi_level_in_mid_gap_eV": 2.51, "growth_for_these_energies": {"favours_the_defect": "most", "chemical_potentials_from_elements_at_0_K_eV": {"Al": -1.22}, "in_equilibrium_with": ["the phases into which the crystal would decompose, in its place", "elemental As", "solid InAs from the Materials Project", "solid InAlAs₂ from Alexandria"]}, "opposite_growth": {"chemical_potentials_from_elements_at_0_K_eV": {"Al": -0.5}, "in_equilibrium_with": ["the phases into which the crystal would decompose, in its place", "elemental In", "solid InAs from the Materials Project", "solid InAlAs₂ from Alexandria"], "adds_to_formation_energy_eV": 0.72}}, "structure": {"cell": {"a": 12.055}, "sites": [["In", "4a", 0, 0, 0], ["In", "24g", 0.0007, 0.25, 0.25], ["Al", "4b", 0.5, 0.5, 0.5], ["As", "16e", 0.3804, 0.3804, 0.3804], ["As", "16e", 0.875, 0.875, 0.875]], "relaxed_in": "r²SCAN+rVV10", "starting_structure": "an ordered model of a disordered alloy, made by putting other elements into a structure from the Materials Project or the Crystallography Open Database and relaxing it with the learned potential PET-OMat"}, "ground_state": {"method": "r²SCAN+rVV10", "program": "our DFT code", "energy_above_hull_meV_per_atom": 8, "magnetic_order": "none"}, "notes_on_the_results": {"notes": ["Aligned by the mean electrostatic potential, HSE06's valence-band top lies 0.15 eV below r²SCAN+rVV10's, and its conduction-band bottom 0.14 eV above r²SCAN+rVV10's, whose gap is 0.40 eV with the supercell's settings. Unless it is said below, a deep level stays put while those edges move, so its depth changes by that edge's shift.", "The level (+1/−3) is where those two charges cross, but the charge −2 may be stable between them, since no state was found that holds its hole, but with a calculated band mass of 0.48 free-electron masses that would be bound too tightly for a hydrogen-like model. Whatever that state's energy, the charges −1 and −3 cross 0.36 eV above the valence-band top and 0.33 eV below the conduction-band bottom. The charge of +1 may not be stable at all, since the state at a charge of −2 may lie lower.", "At a charge of −3, its 4 nearest As (at first 2.50 Å away) move about 0.2 Å inwards. At a charge of +1, one As atom nearby moves 2.5 Å, into the empty site, and then has 3 As at 2.51 Å.", "At a charge of −1 it or the atoms near it can rearrange, but the best such structure that was found misses being stable by 0.31 eV where it comes nearest: one As atom nearby moves 2.4 Å, into the empty site, and then has 3 As at 2.52 to 2.59 Å.", "These energies put the crystal 8 meV per atom above its competing phases of other formulas, which is within the functional's error, so it is taken as level with them, which narrows the chemical potentials' range or fixes them.", "These further numbers aren't settled. By r²SCAN+rVV10's own states, at +1, 0, −1 and −3, (+1/−3) lies 0.18 eV below the conduction-band bottom. With a calculated band mass of 0.48 free-electron masses, a hydrogen-like model would bind the hole at a charge of −2 by roughly 0.32 eV, though it doesn't hold for so tight an orbit.", "At a charge of +1 it has in effect become As on Al's site beside a vacancy of As. No barrier to that change was calculated, so a plain vacancy may persist, with other levels. Only the nearest neighbours are listed, so longer bonds may be left out.", "The remaining notes are on the crystal's structure and ground state.", "In r²SCAN+rVV10, a gap as narrow as this crystal's is often half the real one, or less."]}, "run_times": {"this_property": ["Our DFT code, r²SCAN single point, 2 runs (16 atoms): 6 s (3×3×3 k-mesh) and 12 s (5×5×5 k-mesh) on 4 vCPUs (AMD EPYC).", "Our DFT code, r²SCAN single point with band energies (16 atoms, 4×4×4 k-mesh, bands at 32 k-points): 15 s on 16 vCPUs (AMD EPYC).", "Our DFT code, r²SCAN single point with band energies, 2 runs (16 atoms, 4×4×4 k-mesh): 10 s (bands at 2 k-points) and 15 s (bands at 4 k-points) on 4 vCPUs (AMD EPYC).", "Our DFT code, HSE06 single point (16 atoms, 4×4×4 k-mesh): 91 s on 16 vCPUs (AMD EPYC).", "Our DFT code, r²SCAN DFPT permittivity and Born charges with their ground state (16 atoms, 3×3×3 k-mesh): 1.9 min on 16 vCPUs (AMD EPYC).", "Our DFT code, r²SCAN DFPT Γ-point phonons with their ground state (16 atoms, 3×3×3 k-mesh): 11 min on 16 vCPUs (AMD EPYC).", "pydefect, finite-size charge corrections, 17 runs: 2 to 3 s each on 4 vCPUs, summing to 42 s.", "Its runs, timed or not, include those on the perfect crystal, and any on an element, but not those behind its hull of competing phases."]}}